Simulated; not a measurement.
{"formula": "Zr5Ru", "space_group": "P4/mmm", "property": "Mössbauer parameters", "of": {"nucleus": "99Ru"}, "method": {"name": "r²SCAN", "program": "dft", "known_error": "In our tests its isomer shifts missed 11 measured ones by 0.06 mm/s on average, of a range of 1.9."}, "notes": ["The parameters are for atoms at rest. Velocities are for the γ ray of 89.4 keV. The coupling is eQVzz, for the excited level's tabulated quadrupole moment Q of +231 mb (Stone, IAEA, INDC(NDS)-0833, 2021).", "The isomer shift is against Ru metal, from the density at the nucleus by a straight line that is fitted to the measured shifts of 11 sites. Four of those are complex ions, which we calculated in salts of our own choice. We haven't compared this nucleus's calculated couplings with measured ones."], "caution": "Some of these results are doubtful; see the notes after them.", "structure": {"cell": {"a": 3.266, "c": 11.952}, "sites": [["Zr", "1a", 0, 0, 0], ["Zr", "2g", 0, 0, 0.3646], ["Zr", "2h", 0.5, 0.5, 0.1856], ["Ru", "1d", 0.5, 0.5, 0.5]], "relaxed_in": "r²SCAN", "starting_structure": "a calculated one from the Alexandria database"}, "values": {"sites": {"Ru": {"isomer_shift_mm_per_s": -0.03, "quadrupole_coupling_mm_per_s": -0.01}}}, "ground_state": {"method": "r²SCAN", "program": "dft", "energy_above_hull_meV_per_atom": 45, "magnetic_order": "none"}, "notes_on_the_results": {"notes": ["At Ru, a coarser mesh of k-points changes the quadrupole coupling by 0.01 mm/s.", "So its gradient, in 10²¹ V/m², isn't given as a value: Vzz = −0.149 along c and η = 0.", "By Löwdin's projections, Ru's d orbitals hold 7.44 electrons, and dxy + dx²−y² − (dxz + dyz)/2 − dz² is +0.01, with z along the axis of Vzz. These counts move charge from anions to cations, so they compare only between sites with like neighbours, and to about 0.03 electron. A positive imbalance makes Vzz more positive, but uneven p orbitals, which aren't counted, often outweigh it."]}, "run_times": {"this_property": ["r²SCAN single point with electric field gradients (6 atoms, 3,240 k-points): 18 s on 16 vCPUs (Intel Xeon).", "r²SCAN single point with electric field gradients (6 atoms, 1,452 k-points): 13 s on 4 vCPUs (AMD EPYC).", "r²SCAN single point (6 atoms, 726 k-points): 18 s on 4 vCPUs (Intel Xeon).", "Together these used 6.9 vCPU-minutes."]}}